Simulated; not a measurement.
{"formula": "CsAuCl3", "space_group": "I4/mmm", "property": "Seebeck coefficient against doping and temperature", "of": {"carriers": "holes"}, "method": {"name": "Boltzmann equation at a constant relaxation time, on HSE06's bands with spin–orbit coupling, as our own script fitted them to its levels and r²SCAN's", "program": "The DFT code and BoltzTraP2 26.3.1", "known_error": "In our tests on 16 doped crystals with gaps under 1 eV in r²SCAN, it missed 66 measured coefficients by 20 μV/K in the median, and nine in ten by under 70."}, "notes": ["BoltzTraP2 interpolated the bands from 395 k-points that symmetry leaves distinct, and misses further points near the edges by about 1 meV.", "Each mass is that of one parabolic band with as many holes and the same conductivity or Seebeck coefficient. Those are of the holes alone, and count the undoped crystal's own among them.", "The values without an axis are for grains of all orientations side by side.", "While one sign of carrier conducts, the coefficient depends on how the relaxation time changes with energy, and not on its length. The second set of values has scattering in proportion to the density of states, which in doped crystals missed measurements by more, nearly always falling short, and sometimes had the wrong sign.", "The highest power factor is sought among the dopings of 10¹⁷ to 10²¹ per cm³ that give the coefficient the carriers' own sign, and leave the Fermi level within 0.5 eV of the gap.", "Doping only moves the Fermi level in the static crystal's bands, which is crude at 10²¹ per cm³. Phonon drag and polarons are left out, and whether the crystal can be so doped or so heated isn't calculated."], "caution": "Some of these results are doubtful; see the notes after them.", "structure": {"cell": {"a": 7.342, "c": 10.799}, "sites": [["Cs", "4d", 0, 0.5, 0.25], ["Au", "2a", 0, 0, 0], ["Au", "2b", 0, 0, 0.5], ["Cl", "4e", 0, 0, 0.2143], ["Cl", "8h", 0.2744, 0.2744, 0]], "relaxed_in": "r²SCAN+rVV10", "starting_structure": "a measured one from the Crystallography Open Database"}, "values": {"net_doping_per_cm3": [1e+18, 1e+19, 1e+20, 1e+21], "seebeck_coefficient_microvolt_per_K": {"300 K": [487, 293, 125, 31], "600 K": [588, 391, 204, 62], "900 K": [420, 444, 254, 91]}, "seebeck_coefficient_with_scattering_by_density_of_states_microvolt_per_K": {"300 K": [427, 234, 72, 20], "600 K": [519, 323, 139, 37], "900 K": [378, 379, 192, 67]}, "seebeck_coefficient_by_axis_microvolt_per_K": {"a": {"300 K": [487, 292, 125, 30], "600 K": [588, 391, 204, 62], "900 K": [405, 444, 255, 92]}, "c": {"300 K": [490, 294, 123, 37], "600 K": [588, 391, 204, 63], "900 K": [626, 445, 252, 81]}}, "conductivity_over_relaxation_time_1e18_per_ohm_m_s": {"300 K": [0.1, 1.0, 9.6, 60], "600 K": [0.089, 0.88, 8.3, 57], "900 K": [0.11, 0.76, 7.3, 54]}, "conductivity_over_relaxation_time_by_axis_1e18_per_ohm_m_s": {"a": {"300 K": [0.14, 1.4, 13, 83], "600 K": [0.12, 1.2, 11, 79], "900 K": [0.15, 1.0, 10, 75]}, "c": {"300 K": [0.026, 0.26, 2.4, 15], "600 K": [0.022, 0.22, 2.1, 15], "900 K": [0.022, 0.19, 1.8, 13]}}, "undoped_seebeck_coefficient_microvolt_per_K": {"600 K": -50, "900 K": -39}, "undoped_seebeck_coefficient_with_scattering_by_density_of_states_microvolt_per_K": {"600 K": 57, "900 K": -37}, "undoped_seebeck_coefficient_by_axis_microvolt_per_K": {"a": {"600 K": -92, "900 K": -69}, "c": {"600 K": 958, "900 K": 694}}, "undoped_conductivity_over_relaxation_time_1e18_per_ohm_m_s": {"600 K": 0.0023, "900 K": 0.075}, "undoped_conductivity_over_relaxation_time_by_axis_1e18_per_ohm_m_s": {"a": {"600 K": 0.0033, "900 K": 0.11}, "c": {"600 K": 0.00027, "900 K": 0.0088}}, "undoped_carriers_of_each_sign_per_cm3": {"600 K": 1.2e+16, "900 K": 4.6e+17}, "fermi_level_below_the_valence_band_top_eV": {"300 K": [-0.08, -0.02, 0.07, 0.27], "600 K": [-0.23, -0.11, 0.03, 0.26], "900 K": [-0.38, -0.22, -0.03, 0.25]}, "conductivity_mass_in_electron_masses": {"300 K": [0.27, 0.27, 0.29, 0.47], "600 K": [0.32, 0.32, 0.34, 0.49], "900 K": [0.37, 0.37, 0.39, 0.52]}, "seebeck_mass_in_electron_masses": {"300 K": [0.95, 0.96, 1.0, 1.0], "600 K": [1.0, 1.0, 1.1, 1.1], "900 K": [1.1, 1.1, 1.1, 1.1]}, "highest_power_factor_over_relaxation_time_1e10_W_per_m_K2_s": {"300 K": 15, "600 K": 38, "900 K": 58}, "doping_at_that_power_factor_per_cm3": {"300 K": 1e+20, "600 K": 2e+20, "900 K": 3e+20}, "seebeck_coefficient_at_that_power_factor_microvolt_per_K": {"300 K": 127, "600 K": 148, "900 K": 161}, "gap_of_these_bands_eV": 0.94}, "ground_state": {"method": "r²SCAN+rVV10", "program": "dft", "energy_above_hull_meV_per_atom": 0, "magnetic_order": "none"}, "notes_on_the_results": {"notes": ["The bands are r²SCAN's, corrected by a fit to HSE06's own levels at 37 k-points. Near the edges the fit misses a point that is left out of it by about 4 meV, on average.", "The bands have a gap of 0.94 eV, against a gap of 0.53 eV in r²SCAN with spin–orbit coupling.", "Within 0.3 eV of their top, the valence bands have maxima at a point near k = (0.4, 0, 0.01) (4 valleys). Here k is in the reciprocal axes of the conventional cell. Valleys with a barrier of under 15 meV between them count as one.", "The undoped crystal's own electrons and holes change the coefficient by 10 μV/K or more up to 10¹⁸ per cm³ at 900 K, and the second set's often at heavier doping and lower temperature too. Those values hang on the gap, and on giving electrons and holes the same relaxation time.", "The undoped values hang on the gap, and the coefficient above all on the assumption that electrons and holes have the same relaxation time. At 600 K the two sets disagree even in its sign, so the bands alone don't settle it. At 600 K they hold only for a perfect crystal, since a real one's defects can outnumber so few carriers. At 300 K the gap is too wide for the sums to give them.", "The remaining notes are on the crystal's structure and ground state.", "In our tests on compounds of Rh, Ir, Pd, Pt or Au with oxygen or a halogen, so narrow a gap in r²SCAN+rVV10 was typically 45 to 65% narrower than HSE06's, which may itself be too wide."]}, "run_times": {"this_property": ["r²SCAN single point, 2 runs (10 atoms): 6 s (3×3×3 k-mesh) and 9 s (5×5×5 k-mesh) on 4 vCPUs.", "r²SCAN single point with band energies, 2 runs (10 atoms, 75 k-points): 8 s (bands at 24 k-points) and 17 s (bands at 62 k-points) on 4 vCPUs.", "r²SCAN+SOC single point with band energies, 7 runs (10 atoms, 75 k-points): from 9 s (bands at 5 k-points) to 43 s (bands at 139 k-points) on 16 vCPUs (AMD EPYC), summing to 2.7 min.", "Gaussian-process model of a hybrid's correction to the bands, 3 runs: 1 to 2 s each on 4 vCPUs (AMD EPYC), summing to 5 s.", "HSE06+SOC single point with band energies, 2 runs (10 atoms, 16 k-points, light settings): 61 s (bands at 14 k-points) and 1.9 min (bands at 18 k-points) on 16 vCPUs (AMD EPYC).", "BoltzTraP2, band interpolation and Boltzmann transport (10 atoms, 3 bands, 395 irreducible k-points): 7 s on 4 vCPUs (AMD EPYC).", "BoltzTraP2, band interpolation and search for valleys (10 atoms, 3 bands, 395 irreducible k-points): 7 s on 4 vCPUs (AMD EPYC).", "Together these used 93 vCPU-minutes."]}}